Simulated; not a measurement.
{"formula": "Bi2O3", "space_group": "P6_3mc", "property": "spontaneous polarisation and its reversal", "method": {"name": "r²SCAN, with a search for a non-polar structure from which the Berry phase could be followed, at 0 K", "program": "The DFT code, with our own scripts for that search", "known_error": "In our tests on eight crystals a second program repeated the reference's energy within about 4 meV per atom, but those references all had sound paths to their crystals, and lay less than 200 meV per atom above them."}, "notes": ["The reference was relaxed with its symmetry held, and is given with its own axes, origin and order of sites.", "Of six far references that were found, DFT was given only the two that a learned potential, PET-OMat, chose after relaxing each itself. No value here is the potential's.", "Where a cation has a lone pair, as Pb, Bi and Sn can, r²SCAN can greatly overstate the polar distortion, as it did in PbTiO₃ and Sn₂P₂S₆.", "Spin–orbit coupling, which the path leaves out, may narrow the gap along it, and if it closes the gap the polarisation doesn't hold.", "The remaining notes are on the crystal's structure and ground state.", "A real form can lie above another if it is made at high pressure or temperature. DFT can also misrank two forms, as r²SCAN puts rutile above anatase, and hcp Co above bcc.", "The gap in r²SCAN is typically 20 to 30% too narrow, by our tests.", "With spin–orbit coupling a gap in r²SCAN is usually too narrow, so it needn't be nearer the real one than the gap without."], "caution": "Some of these results are doubtful; see the notes after them.", "values": {"spontaneous_polarisation_μC_per_cm2": null, "switching_barrier_upper_bound_meV_per_atom": null, "polar_well_depth_upper_bound_meV_per_atom": null, "ideal_switching_field_upper_bound_MV_per_cm": null, "reference_energy_above_the_crystal_meV_per_atom": 231, "reference_structure": {"space_group": "P6_3/mmc", "cell": {"a": 7.476, "c": 6.211}, "sites": [["Bi", "2c", "1/3", "2/3", 0.25], ["Bi", "6h", 0.818, 0.636, 0.25], ["O", "6g", 0.5, 0, 0], ["O", "6h", 0.1347, 0.2694, 0.25]]}}, "structure": {"cell": {"a": 7.692, "c": 5.952}, "sites": [["Bi", "2b", "1/3", "2/3", 0], ["Bi", "6c", 0.1748, 0.8252, 0.504], ["O", "6c", 0.1267, 0.8733, 0.1125], ["O", "6c", 0.4608, 0.5392, 0.7832]], "relaxed_in": "r²SCAN", "starting_structure": "a calculated one from the Materials Project"}, "ground_state": {"method": "r²SCAN", "program": "dft", "energy_above_hull_meV_per_atom": 52, "magnetic_order": "none"}, "notes_on_the_results": {"notes": ["No firm polarisation or barrier is given. The reference is a non-polar structure halfway to the reversed crystal, but it has no gap, or one under 0.15 eV, in r²SCAN (whose gaps are usually too narrow). Followed across the little gap that is left, its path gives a polarisation of 60.3 μC/cm² along −c and a barrier of 231 meV per atom, which are too unsure to be given as values. Each atom is taken straight to a nearby place of its kind in the reversed copy, so routes on which a group turns far, and most on which layers slide, aren't tried.", "With no firm path to it, a reference this high says little of how firmly the crystal is polar, and no depth is given for the polar well.", "The search went on to far references, which take a large shear, or a shift of over 1.2 Å for some atom or 0.56 Å as a root mean square. Their paths' values are printed only for comparison, since a real crystal may well not switch by so long a route.", "A far one, in space group Cmce, lies 65.7 meV per atom above the crystal. Its unrelaxed path's barrier is 124 meV per atom, and it carries 91.6 μC/cm².", "A far one, in space group C2/c, lies 40.2 meV per atom above the crystal. Its unrelaxed path's barrier is 134 meV per atom, and it carries 33.5 μC/cm².", "The remaining notes are on the crystal's structure and ground state.", "The crystal lies 52 meV per atom above another structure of this formula, a measured one (COD 1526458) in space group P2_1/c."]}, "run_times": {"this_property": ["r²SCAN relaxation (20 atoms, 36 k-points, 8 steps): 22 s on 4 vCPUs (AMD EPYC).", "r²SCAN relaxation, 6 runs (20 atoms): from 8 s (80 k-points, 4 steps) to 15 s (36 k-points, 11 steps) on 16 vCPUs (AMD EPYC), summing to 69 s.", "r²SCAN single point, 2 runs (20 atoms): 19 s (150 k-points) and 21 s (120 k-points) on 4 vCPUs (AMD EPYC).", "r²SCAN single point with band energies, 3 runs (20 atoms): from 12 s (32 k-points, bands at 65 k-points) to 14 s (36 k-points, bands at 71 k-points) on 16 vCPUs (AMD EPYC), summing to 39 s.", "r²SCAN single point with band energies, 6 runs (20 atoms): from 14 s (36 k-points, bands at 9 k-points) to 23 s (36 k-points, bands at 10 k-points) on 4 vCPUs (AMD EPYC), summing to 1.8 min.", "r²SCAN single point with Berry-phase polarisation, 18 runs (20 atoms): from 61 s (150 k-points) to 1.8 min (96 k-points) on 4 vCPUs (AMD EPYC), summing to 27 min.", "r²SCAN single point with Berry-phase polarisation, 10 runs (20 atoms, 150 k-points): 61 to 93 s each on 16 vCPUs (AMD EPYC), summing to 13 min.", "The learned potential PET-OMat, screening of polarisation-switching paths (20 atoms, 6 paths): 49 s on 4 vCPUs (AMD EPYC).", "Together these used 5.9 vCPU-hours."]}}